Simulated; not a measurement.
{"formula": "K2PtH6", "space_group": "Fm-3m", "property": "relaxed structure and formation energy", "method": {"name": "r²SCAN", "program": "dft", "known_error": "On compounds other than oxides and halides in our tests, it missed measured formation enthalpies by 0.06 eV per atom and volumes by 1.6% on average. Its competing phases and elements may have used one too. Put on one zero, their energies agreed within 0.13 meV per atom in nine of ten, but about one magnetic run in fifty ended in another state."}, "notes": ["A learned potential took the relaxation's first steps, and DFT finished it. No distortion of lower symmetry was looked for, except any that an order of spins or orbitals brings, so the crystal may be unstable against one.", "The values with spin–orbit coupling rest on a further run, with no atom moved. All the others leave it out.", "The hull is built from a list of measured and predicted phases of these elements, in the same method. Most of those were relaxed by a learned potential and then loosely by DFT, which in a few left the potential's cell as it was.", "In our tests the cohesive energies of 22 transition metals missed by 0.4 eV per atom on average, and a compound carries its elements' errors in proportion.", "The formation energy leaves out zero-point energy, which matters with so much hydrogen.", "The formation energy is relative to bcc K, fcc Pt and H₂ molecules.", "Our list of phases has no other structure of this formula, so none was compared.", "The gap in r²SCAN is typically 20 to 30% too narrow, by our tests.", "With spin–orbit coupling a gap in r²SCAN is usually too narrow, so it needn't be nearer the real one than the gap without."], "values": {"formation_energy_eV_per_atom": -0.484, "energy_above_hull_meV_per_atom": 0, "cohesive_energy_eV_per_atom": 2.86, "band_gap_eV": 4.36, "gap_is_direct": false, "least_direct_gap_eV": 4.49, "density_g_per_cm3": 3.47, "volume_Å3_per_atom": 14.84, "magnetic_order": "none", "formation_energy_with_spin_orbit_eV_per_atom": -0.486, "band_gap_with_spin_orbit_eV": 4.19, "least_direct_gap_with_spin_orbit_eV": 4.32, "dimensions_of_bonding": 3, "is_polar": false, "nearest_neighbours_Å": {"Pt–H": 1.64, "K–H": 2.89}, "neighbours": {"K": "12 H at 2.89 Å [distorted KH₁₂ cuboctahedron]", "Pt": "6 H at 1.64 Å [PtH₆ octahedron]", "H": "1 Pt at 1.64 Å and 4 K at 2.89 Å"}, "shortest_distances_of_other_pairs_Å": {"K–Pt": 3.51}, "lowest_mixture_of_other_formulas": [{"formula": "K2PtH4", "space_group": "P4_2/mnm", "share_of_atoms": 0.778, "formation_energy_eV_per_atom": -0.491, "structure_is_from": "the Materials Project"}, {"formula": "H2", "share_of_atoms": 0.222}], "energy_above_that_mixture_meV_per_atom": -102}, "structure": {"cell": {"a": 8.114}, "sites": [["K", "8c", 0.25, 0.25, 0.25], ["Pt", "4a", 0, 0, 0], ["H", "24e", 0.2021, 0, 0]], "relaxed_in": "r²SCAN", "before_relaxation": {"source": "a calculated one from the Materials Project", "space_group": "Fm-3m", "cell": {"a": 8.12}, "sites": [["K", "8c", 0.25, 0.25, 0.25], ["Pt", "4a", 0, 0, 0], ["H", "24e", 0.2021, 0, 0]]}}, "notes_on_the_results": {"notes": ["The relaxed crystal is itself among the listed phases, one from the Materials Project, and the Materials Project or the COD lists a sample in its space group.", "No moments survive from a start with parallel spins.", "The band gap is indirect, from a point near k = (0.55, 0.55, 0) to X. The least direct gap lies at X. Here k is in the reciprocal axes of the conventional cell."]}, "run_times": {"relaxation_and_ground_state": ["r²SCAN single point, 3 runs (9 atoms): from 3 s (4×4×4 k-mesh, spin-polarised) to 8 s (7×7×7 k-mesh) on 4 vCPUs, summing to 14 s.", "r²SCAN relaxation (9 atoms, 4×4×4 k-mesh, 4 steps): 4 s on 4 vCPUs (AMD EPYC 9R45).", "r²SCAN single point with band energies, 3 runs (9 atoms, 4×4×4 k-mesh): from 4 s (bands at 11 k-points) to 12 s (bands at 34 k-points) on 4 vCPUs, summing to 24 s.", "r²SCAN+SOC single point with band energies, 2 runs (9 atoms, 4×4×4 k-mesh): 6 s (with a search for the band edges over many further k-points) and 7 s (bands at 8 k-points) on 4 vCPUs (Intel Xeon).", "Together these used 3.7 vCPU-minutes."]}}